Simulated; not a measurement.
{"formula": "Ti4Cr2Ge3C3", "space_group": "C2/c", "property": "electric field gradients and quadrupole couplings", "method": {"name": "r²SCAN", "program": "dft", "known_error": "In our tests on 74 crystals, none a known magnet or with a U, 83 quadrupole couplings lay typically 10% from the measured ones, but small ones can be far off, and in four salts with nearly degenerate d orbitals Fe's Mössbauer splittings were mostly 1.6 to 3 times too large."}, "notes": ["The gradients are for atoms at rest. Vzz is the tensor's principal value of largest size. A coupling is the size of eQVzz/h, for the isotope's tabulated quadrupole moment Q (Stone, IAEA, INDC(NDS)-0833, 2021). A site's number counts its element's sites in the structure's order.", "The gradients are those of the magnetic state, whose order, uneven filling of the orbitals or slight distortion can give a site a gradient or an asymmetry that the structure's symmetry forbids. Where it makes a site's atoms differ, the largest is given. An NQR line leaves out the hyperfine field of that order, which would split it.", "The remaining notes are on the crystal's structure and ground state.", "r²SCAN puts the magnetic metals Cr, Fe and Co too low in energy beside many of their compounds, so one that has been made can seem unstable, most of all where that element is among its competing phases.", "r²SCAN can give a metal moments that are too large, or that the real one lacks, and can choose the wrong order."], "caution": "Some of these results are doubtful; see the notes after them.", "values": {"sites": {"Ti1": {"Vzz_1e21_V_per_m2": -0.62, "asymmetry": 0.86, "Vzz_axis": "along a", "isotope": "49Ti", "quadrupole_coupling_size_MHz": 3.72, "highest_NQR_line_MHz": 0.734}, "Ti2": {"Vzz_1e21_V_per_m2": -0.62, "asymmetry": 0.85, "Vzz_axis": "at 43° to its shortest bond (to C)", "isotope": "49Ti", "quadrupole_coupling_size_MHz": 3.68, "highest_NQR_line_MHz": 0.728}, "Cr": {"Vzz_1e21_V_per_m2": 0.84, "asymmetry": 0.16, "isotope": "53Cr", "quadrupole_coupling_size_MHz": 3.05, "highest_NQR_line_MHz": 1.53}, "Ge1": {"Vzz_1e21_V_per_m2": -18.4, "asymmetry": 0.01, "isotope": "73Ge", "quadrupole_coupling_size_MHz": 87.0, "highest_NQR_line_MHz": 14.5}, "Ge2": {"Vzz_1e21_V_per_m2": -18.5, "asymmetry": 0.02, "isotope": "73Ge", "quadrupole_coupling_size_MHz": 87.8, "highest_NQR_line_MHz": 14.6}, "C1": {"Vzz_1e21_V_per_m2": 0.76, "asymmetry": 0.21}, "C2": {"Vzz_1e21_V_per_m2": -0.37, "asymmetry": 0.81}}}, "structure": {"cell": {"a": 9.184, "b": 5.302, "c": 12.854, "beta": 103.81}, "sites": [["Ti", "8f", 0.1141, 0.0827, 0.0919], ["Ti", "8f", 0.219, 0.0834, 0.4082], ["Cr", "8f", 0.0551, 0.4165, 0.9147], ["Ge", "4e", 0, 0.8931, 0.25], ["Ge", "8f", 0.1546, 0.4287, 0.2499], ["C", "4c", 0.25, 0.25, 0], ["C", "8f", 0.083, 0.2508, 0.5]], "relaxed_in": "r²SCAN", "starting_structure": "a calculated one from the Open Quantum Materials Database"}, "ground_state": {"method": "r²SCAN", "program": "dft", "energy_above_hull_meV_per_atom": 52, "magnetic_order": "antiferromagnetic"}, "notes_on_the_results": {"notes": ["At Cr, Ge1, Ge2, C1 and C2, a coarser mesh of k-points may change the gradient by up to a quarter, or by 0.04 × 10²¹ V/m² where it is small.", "Where the asymmetry is near 1, Vzz's sign and axis say little."]}, "run_times": {"this_property": ["r²SCAN single point with electric field gradients, 2 runs (24 atoms, spin-polarised): 2.9 min (300 k-points) and 13 min (720 k-points) on 16 vCPUs."]}}